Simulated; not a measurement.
{"series": "Core levels of the products of the adsorption of the methylchlorosilanes on Ru(0001), with a quarter layer of O in hcp hollows (2×2)", "what_changes": "the number of Cl", "about": "These values are gathered from the members' own records, and the series may have further members that aren't given here. A pair of members is compared in the methods that have both. The methods disagree on it if two put it in opposite orders, each by more than any stated margin, and it's otherwise too close to tell if one is within that margin. Signs are counted likewise. A percentage is null where the mean size is within the margin. Agreement between methods doesn't show that they're right.", "quantities": [{"quantity": "Si 2p3/2 binding energy from the Fermi level, in eV", "methods_and_checks": ["Plane-wave PAW DFT in VASP 6.6.1, as the difference of total energies with and without a core hole, corrected on a surface for the hole's periodic images. Each functional takes the same structure, which r²SCAN+rVV10 in our DFT code relaxed, mostly from a learned potential's proposal. Each element's binding energies are tied to one measured line, so the functionals' agreement on their size shows little, and it's their changes between members that test them. The runs have a frozen core, and on our test molecules r²SCAN's 2p shifts of Al, Si, P and S were on average 6 to 7% larger than all-electron PySCF's, by up to 0.6 eV, and some metals' were off by as large a share or more. A small shift whose initial- and final-state parts nearly cancel can be off by a larger one. A member with unlike atoms of an element gives the sort that its note names. Unless the quantity names an element, that atom can be of another element from one member to the next, as the one that binds comes first. Outside metals each face has its own zero, its vacuum level, so a change of binding energy between faces includes that of their potentials, and spectra wouldn't show it as it stands. Members can differ in their site and coverage, and their own records have the known errors."], "members": [{"member": "SiMe3Cl", "note": "2p3/2 of Si in C3H9Si, bonded to 3 C, and to O of the surface; its sort is unchecked against measurements", "r²SCAN": 100.4, "RPBE": 100.45, "PBEsol": 100.38}, {"member": "SiMe2Cl2", "note": "2p3/2 of Si in C2H6ClSi, bonded to 2 C and Cl, and to O of the surface; its sort is unchecked against measurements", "r²SCAN": 101.34, "RPBE": 101.29, "PBEsol": 101.24}, {"member": "SiMeCl3", "note": "2p3/2 of Si in CH3ClSi, bonded to C and Cl, and to O and Ru of the surface; its sort is unchecked against measurements", "r²SCAN": 100.28, "RPBE": 100.3, "PBEsol": 100.35}, {"member": "SiCl4", "note": "2p3/2 of Si in Cl2Si, bonded to 2 Cl, and to O and Ru of the surface; its sort is unchecked against measurements", "r²SCAN": 100.8, "RPBE": 100.77, "PBEsol": 100.81}], "agreement": {"margin": 0.1, "all methods": {"on_each_member's_sign": {"agree": 4, "disagree": 0}, "on_each_pair's_order": {"agree": 5, "disagree": 0, "too_close_to_tell": 1}}, "RPBE against r²SCAN": {"on_each_member's_sign": {"agree": 4, "disagree": 0}, "on_each_pair's_order": {"agree": 6, "disagree": 0}, "mean_difference": -0.0025, "mean_absolute_difference_as_percent_of_the_mean_size": 0.0, "mean_absolute_difference_in_changes_between_members_as_percent_of_their_mean_size": 9.8}, "PBEsol against r²SCAN": {"on_each_member's_sign": {"agree": 4, "disagree": 0}, "on_each_pair's_order": {"agree": 5, "disagree": 0, "too_close_to_tell": 1}, "mean_difference": -0.01, "mean_absolute_difference_as_percent_of_the_mean_size": 0.0, "mean_absolute_difference_in_changes_between_members_as_percent_of_their_mean_size": 15.1}}}, {"quantity": "shift of the named atom's line from the free molecule's, in eV", "methods_and_checks": ["Plane-wave PAW DFT in VASP 6.6.1, as the difference of total energies with and without a core hole, corrected on a surface for the hole's periodic images. Each functional takes the same structure, which r²SCAN+rVV10 in our DFT code relaxed, mostly from a learned potential's proposal. Each element's binding energies are tied to one measured line, so the functionals' agreement on their size shows little, and it's their changes between members that test them. The runs have a frozen core, and on our test molecules r²SCAN's 2p shifts of Al, Si, P and S were on average 6 to 7% larger than all-electron PySCF's, by up to 0.6 eV, and some metals' were off by as large a share or more. A small shift whose initial- and final-state parts nearly cancel can be off by a larger one. A member with unlike atoms of an element gives the sort that its note names. Unless the quantity names an element, that atom can be of another element from one member to the next, as the one that binds comes first. Outside metals each face has its own zero, its vacuum level, so a change of binding energy between faces includes that of their potentials, and spectra wouldn't show it as it stands. Members can differ in their site and coverage, and their own records have the known errors."], "members": [{"member": "SiMe3Cl", "note": "2p3/2 of Si in C3H9Si, bonded to 3 C, and to O of the surface; counted from free SiMe3Cl's Si bonded to 3 C and Cl; its sort is unchecked against measurements", "r²SCAN": -1.3, "RPBE": -1.34, "PBEsol": -1.21}, {"member": "SiMe2Cl2", "note": "2p3/2 of Si in C2H6ClSi, bonded to 2 C and Cl, and to O of the surface; counted from free SiMe2Cl2's Si bonded to 2 C and 2 Cl; its sort is unchecked against measurements", "r²SCAN": -1.51, "RPBE": -1.59, "PBEsol": -1.44}, {"member": "SiMeCl3", "note": "2p3/2 of Si in CH3ClSi, bonded to C and Cl, and to O and Ru of the surface; counted from free SiMeCl3's Si bonded to C and 3 Cl; its sort is unchecked against measurements", "r²SCAN": -3.66, "RPBE": -3.6, "PBEsol": -3.36}, {"member": "SiCl4", "note": "2p3/2 of Si in Cl2Si, bonded to 2 Cl, and to O and Ru of the surface; counted from free SiCl4's Si bonded to 4 Cl; its sort is unchecked against measurements", "r²SCAN": -4.19, "RPBE": -4.12, "PBEsol": -3.87}], "agreement": {"margin": 0.1, "all methods": {"on_each_member's_sign": {"agree": 4, "disagree": 0}, "on_each_pair's_order": {"agree": 6, "disagree": 0}}, "RPBE against r²SCAN": {"on_each_member's_sign": {"agree": 4, "disagree": 0}, "on_each_pair's_order": {"agree": 6, "disagree": 0}, "mean_difference": 0.0025, "mean_absolute_difference_as_percent_of_the_mean_size": 2.3, "mean_absolute_difference_in_changes_between_members_as_percent_of_their_mean_size": 5.1}, "PBEsol against r²SCAN": {"on_each_member's_sign": {"agree": 4, "disagree": 0}, "on_each_pair's_order": {"agree": 6, "disagree": 0}, "mean_difference": 0.195, "mean_absolute_difference_as_percent_of_the_mean_size": 7.3, "mean_absolute_difference_in_changes_between_members_as_percent_of_their_mean_size": 8.9}}}, {"quantity": "Cl 2p3/2 binding energy from the Fermi level, in eV", "methods_and_checks": ["Plane-wave PAW DFT in VASP 6.6.1, as the difference of total energies with and without a core hole, corrected on a surface for the hole's periodic images. Each functional takes the same structure, which r²SCAN+rVV10 in our DFT code relaxed, mostly from a learned potential's proposal. Each element's binding energies are tied to one measured line, so the functionals' agreement on their size shows little, and it's their changes between members that test them. The runs have a frozen core, and on our test molecules r²SCAN's 2p shifts of Al, Si, P and S were on average 6 to 7% larger than all-electron PySCF's, by up to 0.6 eV, and some metals' were off by as large a share or more. A small shift whose initial- and final-state parts nearly cancel can be off by a larger one. A member with unlike atoms of an element gives the sort that its note names. Unless the quantity names an element, that atom can be of another element from one member to the next, as the one that binds comes first. Outside metals each face has its own zero, its vacuum level, so a change of binding energy between faces includes that of their potentials, and spectra wouldn't show it as it stands. Members can differ in their site and coverage, and their own records have the known errors."], "members": [{"member": "SiMe3Cl", "note": "2p3/2 of Cl, bonded to 3 Ru of the surface; its sort is unchecked against measurements", "r²SCAN": 198.55, "RPBE": 198.62, "PBEsol": 198.68}, {"member": "SiMe2Cl2", "note": "2p3/2 of Cl, bonded to 3 Ru of the surface; its sort is unchecked against measurements", "r²SCAN": 198.54, "RPBE": 198.62, "PBEsol": 198.68}, {"member": "SiMeCl3", "note": "2p3/2 of Cl, bonded to 3 Ru of the surface; its sort is unchecked against measurements", "r²SCAN": 198.46, "RPBE": 198.55, "PBEsol": 198.62}, {"member": "SiCl4", "note": "2p3/2 of Cl, bonded to 3 Ru of the surface; its sort is unchecked against measurements", "r²SCAN": 198.42, "RPBE": 198.52, "PBEsol": 198.59}], "agreement": {"margin": 0.1, "all methods": {"on_each_member's_sign": {"agree": 4, "disagree": 0}, "on_each_pair's_order": {"agree": 0, "disagree": 0, "too_close_to_tell": 6}}, "RPBE against r²SCAN": {"on_each_member's_sign": {"agree": 4, "disagree": 0}, "on_each_pair's_order": {"agree": 0, "disagree": 0, "too_close_to_tell": 6}, "mean_difference": 0.085, "mean_absolute_difference_as_percent_of_the_mean_size": 0.0, "mean_absolute_difference_in_changes_between_members_as_percent_of_their_mean_size": null}, "PBEsol against r²SCAN": {"on_each_member's_sign": {"agree": 4, "disagree": 0}, "on_each_pair's_order": {"agree": 0, "disagree": 0, "too_close_to_tell": 6}, "mean_difference": 0.15, "mean_absolute_difference_as_percent_of_the_mean_size": 0.1, "mean_absolute_difference_in_changes_between_members_as_percent_of_their_mean_size": null}}}, {"quantity": "C 1s binding energy from the Fermi level, in eV", "methods_and_checks": ["Plane-wave PAW DFT in VASP 6.6.1, as the difference of total energies with and without a core hole, corrected on a surface for the hole's periodic images. Each functional takes the same structure, which r²SCAN+rVV10 in our DFT code relaxed, mostly from a learned potential's proposal. Each element's binding energies are tied to one measured line, so the functionals' agreement on their size shows little, and it's their changes between members that test them. The runs have a frozen core, and on our test molecules r²SCAN's 2p shifts of Al, Si, P and S were on average 6 to 7% larger than all-electron PySCF's, by up to 0.6 eV, and some metals' were off by as large a share or more. A small shift whose initial- and final-state parts nearly cancel can be off by a larger one. A member with unlike atoms of an element gives the sort that its note names. Unless the quantity names an element, that atom can be of another element from one member to the next, as the one that binds comes first. Outside metals each face has its own zero, its vacuum level, so a change of binding energy between faces includes that of their potentials, and spectra wouldn't show it as it stands. Members can differ in their site and coverage, and their own records have the known errors."], "members": [{"member": "SiMe3Cl", "note": "1s of C in C3H9Si, bonded to 3 H and Si; its sort is unchecked against measurements", "r²SCAN": 283.82, "RPBE": 283.95, "PBEsol": 283.85}, {"member": "SiMe2Cl2", "note": "1s of C in C2H6ClSi, bonded to 3 H and Si; its own record has a doubt; its sort is unchecked against measurements. With a hole in every cell the work function is under 2 eV, so the species probably draws too many electrons.", "r²SCAN": 284.44, "RPBE": 284.54, "PBEsol": 284.45}, {"member": "SiMeCl3", "note": "1s of C in CH3ClSi, bonded to 3 H and Si; its sort is unchecked against measurements", "r²SCAN": 283.72, "RPBE": 283.83, "PBEsol": 283.83}], "agreement": {"margin": 0.1, "all methods": {"on_each_member's_sign": {"agree": 3, "disagree": 0}, "on_each_pair's_order": {"agree": 2, "disagree": 0, "too_close_to_tell": 1}}, "RPBE against r²SCAN": {"on_each_member's_sign": {"agree": 3, "disagree": 0}, "on_each_pair's_order": {"agree": 2, "disagree": 0, "too_close_to_tell": 1}, "mean_difference": 0.113, "mean_absolute_difference_as_percent_of_the_mean_size": 0.0, "mean_absolute_difference_in_changes_between_members_as_percent_of_their_mean_size": 4.2}, "PBEsol against r²SCAN": {"on_each_member's_sign": {"agree": 3, "disagree": 0}, "on_each_pair's_order": {"agree": 2, "disagree": 0, "too_close_to_tell": 1}, "mean_difference": 0.05, "mean_absolute_difference_as_percent_of_the_mean_size": 0.0, "mean_absolute_difference_in_changes_between_members_as_percent_of_their_mean_size": 13.9}}}, {"quantity": "shift from the substrate's own line, of a surface atom that the species has changed, in eV", "methods_and_checks": ["Plane-wave PAW DFT in VASP 6.6.1, as the difference of total energies with and without a core hole, corrected on a surface for the hole's periodic images. Each functional takes the same structure, which r²SCAN+rVV10 in our DFT code relaxed, mostly from a learned potential's proposal. Each element's binding energies are tied to one measured line, so the functionals' agreement on their size shows little, and it's their changes between members that test them. The runs have a frozen core, and on our test molecules r²SCAN's 2p shifts of Al, Si, P and S were on average 6 to 7% larger than all-electron PySCF's, by up to 0.6 eV, and some metals' were off by as large a share or more. A small shift whose initial- and final-state parts nearly cancel can be off by a larger one. A member with unlike atoms of an element gives the sort that its note names. Unless the quantity names an element, that atom can be of another element from one member to the next, as the one that binds comes first. Outside metals each face has its own zero, its vacuum level, so a change of binding energy between faces includes that of their potentials, and spectra wouldn't show it as it stands. Members can differ in their site and coverage, and their own records have the known errors."], "members": [{"member": "SiMe3Cl", "note": "3d5/2 of surface Ru bonded to 9 Ru, and to Cl of the species; its sort is unchecked against measurements", "r²SCAN": -0.36, "RPBE": -0.34, "PBEsol": -0.31}, {"member": "SiMe2Cl2", "note": "3d5/2 of surface Ru bonded to 9 Ru, and to Cl of the species; its sort is unchecked against measurements", "r²SCAN": -0.35, "RPBE": -0.33, "PBEsol": -0.3}, {"member": "SiMeCl3", "note": "3d5/2 of surface Ru bonded to 9 Ru, and to Si of the species; its sort is unchecked against measurements", "r²SCAN": -0.33, "RPBE": -0.31, "PBEsol": -0.33}, {"member": "SiCl4", "note": "3d5/2 of surface Ru bonded to 9 Ru, and to Si of the species; its sort is unchecked against measurements", "r²SCAN": -0.3, "RPBE": -0.29, "PBEsol": -0.31}], "agreement": {"margin": 0.1, "all methods": {"on_each_member's_sign": {"agree": 4, "disagree": 0}, "on_each_pair's_order": {"agree": 0, "disagree": 0, "too_close_to_tell": 6}}, "RPBE against r²SCAN": {"on_each_member's_sign": {"agree": 4, "disagree": 0}, "on_each_pair's_order": {"agree": 0, "disagree": 0, "too_close_to_tell": 6}, "mean_difference": 0.0175, "mean_absolute_difference_as_percent_of_the_mean_size": 5.2, "mean_absolute_difference_in_changes_between_members_as_percent_of_their_mean_size": null}, "PBEsol against r²SCAN": {"on_each_member's_sign": {"agree": 4, "disagree": 0}, "on_each_pair's_order": {"agree": 0, "disagree": 0, "too_close_to_tell": 6}, "mean_difference": 0.0225, "mean_absolute_difference_as_percent_of_the_mean_size": 8.2, "mean_absolute_difference_in_changes_between_members_as_percent_of_their_mean_size": null}}}]}